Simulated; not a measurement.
{"formula": "CoRh4ZnGa2", "space_group": "P4/mmm", "property": "plasma frequency and Fermi velocity", "method": {"name": "r²SCAN", "program": "The DFT code and BoltzTraP2 26.3.1", "known_error": "In our tests on 28 metals, its plasma frequencies missed the measured ones by 13% in the median and were mostly too high, most of all in the magnets Fe and FeSn, at 1.7 and 2.6 times the measured."}, "notes": ["BoltzTraP2 interpolated the bands from 189 irreducible k-points. The sums over the Fermi surface are at 300 K, without spin–orbit coupling. The plasma frequency is Drude's, unscreened. All electrons are taken to have one mean free path λ, which isn't calculated. Correlations that make electrons heavier are left out.", "These are the figures of the magnetic order that is given, and can change much with that order.", "The remaining notes are on the crystal's structure and ground state.", "r²SCAN puts the magnetic metals Cr, Fe and Co too low in energy beside many of their compounds, so one that has been made can seem unstable, most of all where that element is among its competing phases.", "r²SCAN can give a metal moments that are too large, or that the real one lacks, and can choose the wrong order."], "values": {"plasma_frequency_eV": 4.32, "rms_fermi_velocity_1e5_m_per_s": 5.43, "resistivity_times_mean_free_path_1e-16_ohm_m2": 18.4, "lowest_plasma_frequency_eV": 4.1, "highest_plasma_frequency_eV": 4.42, "resistivity_times_mean_free_path_along_best_axis_1e-16_ohm_m2": 17.1, "resistivity_times_mean_free_path_along_worst_axis_1e-16_ohm_m2": 21.7, "spin_polarisation_of_current_percent": 48}, "structure": {"cell": {"a": 4.228, "c": 5.936}, "sites": [["Co", "1a", 0, 0, 0], ["Rh", "4i", 0, 0.5, 0.2477], ["Zn", "1d", 0.5, 0.5, 0.5], ["Ga", "1b", 0, 0, 0.5], ["Ga", "1c", 0.5, 0.5, 0]], "relaxed_in": "r²SCAN", "starting_structure": "a calculated one from the Open Quantum Materials Database"}, "ground_state": {"method": "r²SCAN", "program": "dft", "energy_above_hull_meV_per_atom": 18, "magnetic_order": "ferromagnetic"}, "notes_on_the_results": {"notes": ["The plasma frequency is 4.42 eV in the ab plane and 4.10 along c, with a root mean square of 4.32.", "The resistivity times λ is 17.1 × 10⁻¹⁶ Ω m² in the ab plane and 21.7 along c, with a harmonic mean of 18.4.", "The mean plasma frequency is 3.72 eV for the majority spin and 2.20 eV for the minority spin, which add in squares. In these sums the two spins have 0.11 and 0.21 states per eV and atom, with root-mean-square velocities of 8.02 and 3.40 × 10⁵ m/s. With one relaxation time, the current's spin polarisation is 48%, in favour of the majority spin."]}, "run_times": {"this_property": ["r²SCAN single point with band energies, 3 runs (8 atoms, 1,152 k-points, spin-polarised): from 15 s (bands at 84 k-points) to 35 s (bands at 320 k-points) on 16 vCPUs (AMD EPYC), summing to 66 s.", "BoltzTraP2, band interpolation and Boltzmann transport, 2 runs (8 atoms, 14 bands): 28 s (84 irreducible k-points) and 28 s (189 irreducible k-points) on 4 vCPUs (AMD EPYC).", "Together these used 21 vCPU-minutes."]}}